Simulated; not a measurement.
{"formula": "Ag2PuF6", "space_group": "Immm", "property": "refractive index and optical absorption", "method": {"name": "r²SCAN by independent particles, moved to HSE06's gap, without excitons, local fields, phonons or spin–orbit coupling", "program": "dft", "known_error": "We have no test on magnets, and in our tests on 54 other crystals with direct gaps over 1.2 eV, it missed the refractive index measured below the gap by 3% on average."}, "notes": ["Spin–orbit coupling, which is left out, splits a partly filled f shell, and may change the gap and this spectrum markedly.", "The onsets share the error of HSE06's gap. We have no test on such magnets, and in our tests on four magnetic dioxides of actinides HSE06 missed the measured gap by 0.3 eV on average.", "The remaining notes are on the crystal's structure and ground state.", "A partly filled 5f shell has several states in r²SCAN, and a calculation can end in one that is up to 0.1 eV per atom above the lowest, with another gap and another ranking of the magnetic orders.", "r²SCAN puts the filled 5f levels of plutonium too high and the empty ones too low, so the real gap may be much wider than r²SCAN's, as it was by 1.5 to 2 eV in our tests of three dioxides.", "r²SCAN can choose the wrong magnetic order, or give one to a crystal that really has none."], "caution": "Some of these results are doubtful; see the notes after them.", "structure": {"cell": {"a": 3.968, "b": 5.655, "c": 12.035}, "sites": [["Ag", "4i", 0, 0, 0.3247], ["Pu", "2a", 0, 0, 0], ["F", "4h", 0, 0.2809, 0.5], ["F", "8l", 0, 0.2334, 0.1469]], "relaxed_in": "r²SCAN", "starting_structure": "a guess, made by putting other elements into another crystal's structure, and relaxing or resizing it with learned potentials"}, "values": {"refractive_index_at_long_wavelengths": 1.71, "electronic_permittivity": 2.92, "refractive_index_at_589_nm": 1.76, "refractive_index_at_589_nm_by_polarisation": {"along a": 1.71, "along b": 1.76, "along c": 1.8}, "birefringence_at_long_wavelengths": 0.068, "birefringence_at_589_nm": 0.09, "abbe_number": null, "onset_of_direct_absorption_at_1_per_μm_eV": 2.77, "onset_above_band_gap_eV": 0.11, "onset_of_direct_absorption_at_10_per_μm_eV": 3.77, "direct_absorption_at_589_nm_per_μm": 0, "efficiency_of_an_ideal_solar_cell_0.5_μm_thick_by_direct_absorption_percent": 7.6}, "ground_state": {"method": "r²SCAN", "program": "dft", "energy_above_hull_meV_per_atom": 13, "magnetic_order": "antiferromagnetic", "kind_of_order_is_decided_in_this_method": false}, "notes_on_the_results": {"notes": ["Every transition is moved up by 1.65 eV, which makes the least direct gap 2.67 eV, as in HSE06. That is also its band gap, to within 0.02 eV.", "The transition across r²SCAN's least direct gap is forbidden or nearly so: its Kane energy 2|p|²/m is under 0.01 eV. No transition at that point up to 3.0 eV higher has a mean Kane energy of 1 eV.", "Some polarisation reaches 1 per μm at 2.69 eV, and at 2.80 eV all of them do, a spread of 0.11 eV. By axis, it is first reached at 2.69 eV along a, 2.79 eV along b and 2.77 eV along c. In between, the strongest absorption falls back to 1.4 per μm, at 2.77 eV.", "Up to 10 eV, the mean ε₂, smoothed by 0.1 eV, has peaks of 0.67 at 3.0 eV, 1.1 at 3.9 eV, 0.53 at 5.0 eV and 2.7 at 8.7 eV.", "The mean index rises by 0.0660 from 656 to 486 nm, for an Abbe number of 11.5, which doesn't count, since the crystal absorbs at or near those wavelengths.", "Sunlight (AM1.5G) offers 4.4 mA/cm² above the band gap of 2.66 eV, of which a film 500 nm thick on a mirror, with no reflection at its front, absorbs 3.5. With only the radiative loss of a perfect absorber with that gap, a film's efficiency would be 7.6%. That is as uncertain as the absorption near the edge.", "The shift exceeds the gap that it corrects, so the strength of the absorption near the edge is uncertain. Where that absorption is strong, the index is uncertain too, even at long wavelengths. In a magnet one shift for all transitions is crude, and those within an ion's own shell, which colour many such crystals, are missing. Its magnetic order, with its orbitals, has less symmetry than the given structure, and so adds to any difference between polarisations. Domains, or warmth, would average that part out. With Pu, spin–orbit coupling could lower the edge by anything from almost nothing to about 1.2 eV, and no value from this spectrum is corrected for that. If p, d or f levels of Pu form a band edge, spin–orbit coupling mixes them, which can brighten a weak or forbidden transition, though not one that parity forbids, and can shrink the spread between polarisations. r²SCAN misplaces the f levels of Pu, so the transitions from or to them are unreliable.", "The order of its spins splits polarisations that the given structure makes alike, so the spread of the onsets is unsure, and the birefringence may owe something to that order.", "The remaining notes are on the crystal's structure and ground state.", "The crystal lies 13 meV per atom above another structure of this formula, one from our own calculations in space group P-62m.", "The ground state's moments on plutonium are the spins alone, without the orbital moments that spin–orbit coupling brings. The real moments on plutonium, and their order, may be quite different, or they may vanish.", "The magnetic order is undecided, since the lowest states are too close to rank with confidence.", "The gap depends on the order: in r²SCAN and on the same k-points, another state, with a net moment of 4.0 μB per formula unit, has a gap that is 0.12 eV narrower.", "In its magnetic order, a distortion strains the crystal by up to 0.3% and shifts atoms by up to 0.03 Å, which is averaged out in the structure that is given."]}, "run_times": {"this_property": ["HSE06 single point with band energies, 2 runs (18 atoms, 3×3×3 k-mesh, bands at 5 k-points, spin-polarised): 2.8 to 6.4 min each on 16 vCPUs.", "PBEsol+U single point, 2 runs (18 atoms, 12 k-points, spin-polarised): 9 to 43 s each on 4 vCPUs.", "PBEsol+U search for the lowest filling of the orbitals (18 atoms, 12 k-points, spin-polarised, light settings): 1.9 min on 4 vCPUs (Intel Xeon).", "r²SCAN single point with independent-particle optics, 2 runs (18 atoms, 135 k-points, spin-polarised): 25 s (1 k-point for the optics, 48 empty bands) and 13 min (81 empty bands, k·p interpolation between the k-points) on 16 vCPUs.", "Together these used 6.3 vCPU-hours."]}}